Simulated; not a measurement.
{"formula": "Lu4Zr3O12", "space_group": "P1", "property": "point defect", "of": {"defect": "interstitial Zr"}, "method": {"name": "r²SCAN supercell at one k-point, searched from several starting structures in PBEsol, corrected for its size, and set against HSE06's band edges", "program": "VASP 6.6.1, with our DFT code for the band edges and the permittivity, and pydefect 0.10.1 for the correction"}, "notes": ["Charges from +4 to −2 were calculated, in a supercell of 76 atoms whose images lie 9.6 Å apart. There, at one mean-value k-point, away from Γ, VASP relaxed 18 defect structures with PBEsol, and then, with r²SCAN, the best at each charge that the defect held. A relaxation stops, often at its first step in the second functional, once it is predicted to gain under 4 meV more in the first or 8 meV in the second, and that gain is counted. One that runs out of steps may have up to 50 meV left. The size correction (after Kumagai and Oba) uses a static permittivity of 19 to 23 by axis.", "Where Zr has a partly filled d or f shell, its levels are less sure, since r²SCAN misplaces such a shell.", "The remaining notes are on the crystal's structure and ground state.", "The gap in r²SCAN is typically 20 to 30% too narrow, by our tests."], "caution": "Some of these results are doubtful; see the notes after them.", "structure": {"cell": {"a": 6.299, "b": 6.316, "c": 6.323, "alpha": 99.11, "beta": 99.59, "gamma": 99.35}, "sites": [["Lu", "1a", 0, 0, 0], ["Lu", "1a", 0.0888, 0.5499, 0.2497], ["Lu", "1a", 0.5334, 0.2961, 0.1751], ["Lu", "1a", 0.7014, 0.8251, 0.469], ["Zr", "1a", 0.2505, 0.0791, 0.5487], ["Zr", "1a", 0.3924, 0.6916, 0.8607], ["Zr", "1a", 0.7807, 0.3843, 0.7216], ["O", "1a", 0.0733, 0.5954, 0.9026], ["O", "1a", 0.2138, 0.256, 0.2942], ["O", "1a", 0.3155, 0.7618, 0.544], ["O", "1a", 0.3358, 0.0069, 0.9359], ["O", "1a", 0.4482, 0.3698, 0.7642], ["O", "1a", 0.4697, 0.6304, 0.1752], ["O", "1a", 0.5707, 0.1211, 0.4586], ["O", "1a", 0.7136, 0.7542, 0.8036], ["O", "1a", 0.817, 0.5025, 0.442], ["O", "1a", 0.8163, 0.2733, 0.0268], ["O", "1a", 0.9744, 0.125, 0.6782], ["O", "1a", 0.9806, 0.8699, 0.2945]], "relaxed_in": "r²SCAN", "starting_structure": "a guess, made by putting other elements into another crystal's structure, and relaxing or resizing it with learned potentials"}, "values": {"host_band_gap_eV": 5.95, "stable_charges": [4, 3, 2, 1, 0, -1], "transition_levels": [{"charges": "+4/+3", "above_valence_band_eV": 3.62, "below_conduction_band_eV": 2.33}, {"charges": "+3/+2", "above_valence_band_eV": 3.84, "below_conduction_band_eV": 2.11}, {"charges": "+2/+1", "above_valence_band_eV": 4.23, "below_conduction_band_eV": 1.72}, {"charges": "+1/0", "above_valence_band_eV": 4.56, "below_conduction_band_eV": 1.39}, {"charges": "0/-1", "above_valence_band_eV": 4.84, "below_conduction_band_eV": 1.11}], "formation_energy_with_fermi_level_at_valence_band_top_eV": {"+4": -11.59, "+3": -7.97, "+2": -4.13, "+1": 0.1, "0": 4.66, "-1": 9.51}, "formation_energy_with_fermi_level_in_mid_gap_eV": 0.31, "growth_for_these_energies": {"favours_the_defect": "most", "chemical_potentials_from_elements_at_0_K_eV": {"Zr": -0.29}, "in_equilibrium_with": ["solid Lu₂O₃ from the Materials Project", "solid ZrO (structure by analogy)"]}, "opposite_growth": {"chemical_potentials_from_elements_at_0_K_eV": {"Zr": -9.13}, "in_equilibrium_with": ["O₂ gas at 1000 K and 1 bar", "solid Lu₂O₃ from the Materials Project"], "adds_to_formation_energy_eV": 8.84}, "unpaired_electrons": {"+4": 0, "+3": 1, "+2": 2, "+1": 1, "0": 0, "-1": 1}, "capture_of_a_carrier": {"charge_before": 3, "captures": "hole", "zero_phonon_line_eV": 3.62, "relaxation_energy_eV": 1.07, "mean_phonon_energy_meV": 62, "huang_rhys_factor": 17.1, "classical_barrier_to_nonradiative_capture_eV": 1.52, "emission_peak_if_radiative_eV": 2.55, "emission_width_at_300_K_eV": 0.67}}, "ground_state": {"method": "r²SCAN", "program": "our DFT code", "energy_above_hull_meV_per_atom": 0, "magnetic_order": "none"}, "notes_on_the_results": {"notes": ["Aligned by the mean electrostatic potential, HSE06's valence-band top lies 0.89 eV below r²SCAN's, and its conduction-band bottom 0.39 eV above r²SCAN's, whose gap is 4.67 eV with the supercell's settings. Unless it is said below, a deep level stays put while those edges move, so its depth changes by that edge's shift.", "At a charge of +4, it has 6 O at 2.04 to 2.08 Å. At a charge of +3, with one unpaired electron and 76% of the atoms' spin on two Zr, it has 6 O at 2.07 to 2.14 Å. At a charge of +2, with two unpaired electrons and 46% of the atoms' spin on one Zr, it has 6 O at 2.12 to 2.19 Å. At a charge of +1, with one unpaired electron and 68% of the atoms' spin on two Zr, it has 6 O at 2.14 to 2.23 Å. At a charge of 0, it has 6 O at 2.16 to 2.25 Å.", "From its element at 0 K, whatever else that would form, it costs 0.29 eV less.", "At a charge of +3 the defect can capture a hole from the valence-band top, which frees 3.62 eV. The atoms then move, by 2.8 amu^½ Å in mass-weighted distance, and give 1.07 eV to phonons, so the emission peaks at 2.55 eV. Of that relaxation, 0.29 eV is the correction for the cell's size, mostly for the ions' polarisation beyond it. The motion and its forces are only those within the cell. By the forces that set off that motion, the phonons' mean energy is 62 meV, and so the Huang–Rhys factor is 17. That makes the band 0.61 eV wide at half its height in the cold, and 0.67 eV at 300 K. The two states' parabolas cross 1.5 eV up, which is the classical barrier to capture without light. Any error in HSE06's gap passes into these energies. Stiff modes rule the phonons' mean energy, so the Huang–Rhys factor is a lower bound. In our tests in GaN, this method's emission peaks were 0.15 to 0.9 eV too low.", "With the Fermi level at the valence-band top, the formation energy is 16.61 eV at a charge of −2. By these runs that charge is never stable, and in a larger cell the defect may not keep it.", "O₂ is taken as no richer than at 1000 K and 1 bar, and all else is at 0 K. With the Fermi level less than 2.90 eV above the valence-band top its energy is below zero, so it would form until it had pushed the Fermi level back.", "The size correction reaches 2.8 eV, so the energy at a charge of +4 and +3 is less sure. The charge +3 is stable by only 0.11 eV, which is within this method's error, so it may not be stable at all. Its structure at a charge of −1 isn't described here, and may differ by bonds that are broken or made. Each charge's spin was chosen at a k-point that splits degenerate levels, and in PBEsol unless another came close there, so a higher one may be the true one. Only its likeliest places were calculated, so a lower one may have been missed. Only the nearest neighbours are listed, so longer bonds may be left out. HSE06 often makes so wide a gap too narrow, by a few tenths of an eV or, in the widest, by over 2 eV, so levels may lie further from one edge or both than is given, and one just inside the true gap may be missed. The edges' error also passes into the formation energies of charged states, and of those with a shallow or localised carrier.", "Another form of this crystal is 2 meV per atom lower, so this one may be unstable to a distortion that this supercell can't hold."], "on_the_method": {"known_error": "This sort of defect wasn't checked systematically, but donors' levels deeper than 0.1 eV were 0.4 eV from measured ones on average, and anion vacancies' 0.6 eV; formation energies were 0.5 eV off for Schottky and Frenkel pairs, nearly all in halides, and a like calculation of neutral oxygen vacancies was 0.8 eV off."}}, "run_times": {"this_property": ["Our DFT code, r²SCAN single point (19 atoms, 48 k-points): 23 s on 4 vCPUs (AMD EPYC).", "Our DFT code, HSE06 single point with band energies (19 atoms, 3×3×3 k-mesh, bands at 9 k-points): 3.9 min on 16 vCPUs (AMD EPYC).", "Our DFT code, r²SCAN single point with band energies (19 atoms, 100 k-points, bands at 4 k-points): 18 s on 16 vCPUs (AMD EPYC).", "Our DFT code, r²SCAN DFPT Γ-point phonons, permittivity and Born charges with their ground state (19 atoms, 48 k-points, further k-points of its own for the field's response): 88 s on 16 vCPUs (AMD EPYC).", "pydefect, finite-size charge corrections, 23 runs: 2 to 3 s each on 4 vCPUs, summing to 55 s.", "Its runs, timed or not, include those on the perfect crystal, and any on an element, but not those behind its hull of competing phases."]}}